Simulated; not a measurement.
{"formula": "NaAg2PS4", "space_group": "I-42m", "property": "spin–orbit splittings at the band edges", "method": {"name": "r²SCAN with spin–orbit coupling", "program": "dft", "known_error": "In our tests on 11 semiconductors with no atom heavier than tellurium, r²SCAN's split-off energies were typically 5% under the measured ones (in Carrier and Wei, arXiv:cond-mat/0403409), while its gaps are usually too narrow, and its spin splittings have had only one test against measurement (Sakano et al., arXiv:1205.3005)."}, "notes": ["The bands, and so the gap, were made self-consistent with spin–orbit coupling, with no atom moved.", "Coordinates of k are in the reciprocal axes of the conventional cell.", "The remaining notes are on the crystal's structure and ground state.", "r²SCAN puts Cu's and Ag's filled d levels too high, so such a compound's gap is typically 0.6 to 1.1 eV too narrow, and can close."], "structure": {"cell": {"a": 6.134, "c": 9.545}, "sites": [["Na", "2a", 0, 0, 0], ["Ag", "4d", 0, 0.5, 0.25], ["P", "2b", 0, 0, 0.5], ["S", "8i", 0.1968, 0.1968, 0.3801]], "relaxed_in": "r²SCAN", "starting_structure": "a calculated one, made by putting other elements into a structure from the Materials Project or the Crystallography Open Database and relaxing it with the learned potential PET-OMat"}, "values": {"r²SCAN_gap_without_the_coupling_eV": 2.03, "r²SCAN_gap_with_the_coupling_eV": 2.03, "valence_top_at": "zone-boundary point k = (0.5, 0.5, 0)", "conduction_bottom_at": "Γ", "valence_spin_splitting_meV": 0, "valence_spin_splitting_coefficient_α_eV_Å": 0.14, "conduction_spin_splitting_meV": 0, "conduction_spin_splitting_coefficient_α_eV_Å": "under 0.05"}, "ground_state": {"method": "r²SCAN", "program": "dft", "energy_above_hull_meV_per_atom": 0, "magnetic_order": "none"}, "notes_on_the_results": {"notes": ["Without the coupling, neither edge is a threefold level that lies clear of the other bands, so no split-off energy is given.", "Spins at the valence edge: the band's two branches lie within 1 meV of each other. Near the zone-boundary point k = (0.5, 0.5, 0) they part by 2αk, with a linear coefficient α of 0.14 eV Å along [1 1 0] and next to nothing across it. The spins keep mostly to one axis, along [1 −1 0]. Their component along it makes up 99% of their squared length, with each direction of k weighted by its splitting squared. The points that are equivalent to it, or nearly, have other axes, and over them all the share is 50%. Rashba's pattern makes up 41% of the spins' squared length, with the same weights.", "Spins at the conduction edge: the band's two branches lie within 1 meV of each other. Near Γ they have no splitting that is linear in k, or one with a coefficient under 0.05 eV Å. The fit gives about 0.006, which is too small to be resolved here."]}, "run_times": {"this_property": ["r²SCAN+SOC single point with band energies (8 atoms, 75 k-points, with a search for the band edges over many further k-points): 14 s on 16 vCPUs (AMD EPYC)."]}}